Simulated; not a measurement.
{"step": "NiCp2* → Ni(cyclo[CCHCHCHCH])(Cp)* + H*", "covered_by": "CH3*, 8 in the cell, or 5.2 a nm²", "abbreviations": {"Cp": "cyclopentadienyl, C5H5"}, "face": "NiSi(111)", "about": "Part of a network of reactions for the thermal atomic layer deposition of NiSi on itself. The slab was cut from the crystal at rev-vdW-DF2's lattice (a = 5.156, b = 3.364, c = 5.600 Å), and is 8.2 Å thick, with its lowest 57% of atoms held and Ni and Si outermost. In rev-vdW-DF2 it had the lowest surface energy, by only 1 to 3%, of 39 endings of 9 low-index faces that aren't polar, each in its smallest cell, at chemical potentials midway between those of the film's equilibria with its two neighbouring solids. In rev-vdW-DF2's tests of this slab with Cl, CO and an adatom, a finer k-mesh than the energies' moved an energy of adsorption by up to 0.01 eV (0.8%), a wider cell (where the site was the same) by 0.009 eV (0.7%), and more held layers by 0.03 eV (2.3%), where the percentages are of those energies' mean size.", "method": "Plane-wave PAW DFT in our DFT code. rev-vdW-DF2 made the structures and vibrations, from starts that learned potentials proposed, and r²SCAN+rVV10, optB88-vdW and RPBE are single points on those structures. optB88-vdW is close kin to rev-vdW-DF2, so their agreement shows little. RPBE has no dispersion, so it binds large fragments too weakly, to the slab and to each other. A star marks what is adsorbed. Energies are electronic, with no zero-point energy unless they say so. PET-MAD ran with D3 dispersion. The slab is Ni56Si64, with its lowest 68 atoms held, in a cell of 1.54 nm² by 27.5 Å, with a dipole correction. Its k-mesh is 2×2 shifted for structures and 3×3 shifted for energies, which are extrapolated from a Gaussian smearing of 0.2 eV. Each energy had a search for lower electronic states. rev-vdW-DF2's also tested for a magnet, and the other methods have spin only where it found one. In a bond or a structure the slab's atoms are marked (s) and the layer's (l), and z is from the slab's highest atom under the layer alone. Atoms count as bonded within 1.22 times the sum of their covalent radii plus 0.1 Å, and hollows of different stacking aren't told apart. Wavenumbers are with the slab held still, so by the reduced mass the stretch of a bond to one of its atoms is too low, by up to about half where that atom is much the lighter. The layer is held still too, so the stretch of a heavy atom's bond to one of its light atoms can be several times too low. The layer's copies are spectators, and whatever the equation names is added to them. Every structure has that same count, which stay whole on the slab but are arranged anew, and its energy is taken against the layer alone, as its own search arranged it, which needn't be the lowest way. What is added can squeeze the spectators into the rest of a small cell, which can cost more than on a wide face at this coverage. Only a metal atom that is added, bare or in a complex, may bond to spectators, and not if one of its ligands is their like. Any other bond to one counts as another species, and so as another step. Whether such a layer would form, or last at a process's temperature, isn't tested here. Each reactant and product is at its lowest found, in a cell of its own with the whole layer. But NiCp2* was sought by landing the free molecule, so a lower form may lie behind a barrier. A path may pass through such a form, and the values still count from the given one.", "the_layer_alone_in_rev-vdW-DF2": {"copies_by_their_bonds": {"C to 1 Si": 8}}, "search": "The learned potential PET-MAD began 18 scans and 40 guesses with the bonds half made, tried tops in 64 further arrangements of the spectators, and refined the lowest. DFT tried 3 of its lowest paths, and a lower one may exist. Moves between sites, of the spectators too, are taken to be faster than the step.", "known_errors": ["Against 15 barriers of small molecules on Ru, Rh, Ir and NiAl, derived from measurements (three are those of functionals that match molecular beams, one of them RPBE), the mean absolute error was 0.41 eV (46% of the mean size) in rev-vdW-DF2, 0.50 (55%) in r²SCAN+rVV10, 0.35 (39%) in optB88-vdW and 0.16 (18%) in RPBE. On average rev-vdW-DF2 put the 7 from the gas 0.56 eV (77%) too low, the 5 splittings on the surface 0.29 eV (31%) too low and the 3 recombinations 0.28 eV (22%) too high. In rev-vdW-DF2, 29 differences between them of over 0.2 eV (0.87 on average) were 58% off, and 86% had the right sign. So rev-vdW-DF2 missed our pass mark (0.2 eV and 25%, with differences under 50% off and 85% right in sign). RPBE met it. Trends between faces are barely tested. No measured case had a halogen, a precursor or a large ligand, or was on Mo or a silicide.", "In all 26 whole reactions that were checked against tabulated enthalpies (of metal halides, carbonyls and RuO₄), all four methods put the way from the gaseous precursor to the film too far uphill, by a mean 1.6 to 1.9 eV a molecule (47% to 57% of the mean size). Their spread doesn't show this error, and how it's shared among the steps is unknown.", "That check is of clean faces. Among spectators only two values were checked, water's binding among O on Ru and CO's barrier to burning among O on Rh (with 0.44 of a layer, against the measured 0.5), and the mean absolute error was 0.18 eV (20% of the mean size) in rev-vdW-DF2, 0.33 (37%) in r²SCAN+rVV10, 0.18 (21%) in optB88-vdW and 0.27 (30%) in RPBE. These are too few for a pass.", "A lower arrangement may exist. A fragment that is no step's reactant has seldom had such a start.", "Of 161 random states and tops on covered faces, a search twice as long from another seed found one lower by over 0.1 eV for 29 (18%), by 1.12 eV at most, and only a higher one for 25. It found one for 1 of the 2 that had none.", "In 14 random cases with no spin in the narrower cells, VASP's r²SCAN+rVV10 gave the saddles' heights over their two ends within 0.008 eV of this program's on average (1.0% of their mean size), and 0.04 eV at worst."], "outcome": "The top is a saddle that was converged on DFT's forces, with a negative curvature along its mode. DFT relaxations from its two sides gave the structures before and after it. Those could stop at 0.05 eV/Å, so either may be a shelf and no true minimum.", "top_above_the_reactants_eV": {"covered": {"rev-vdW-DF2": 1.34, "r²SCAN+rVV10": 1.42, "optB88-vdW": 1.39, "RPBE": 1.47, "range": "0.13 eV, 9% of their mean size (0.08 eV without RPBE)"}, "clean": {"rev-vdW-DF2": 0.97, "r²SCAN+rVV10": 0.92, "optB88-vdW": 0.99, "RPBE": 1.13}}, "top_above_the_free_molecule_eV": {"covered": {"rev-vdW-DF2": 0.8, "r²SCAN+rVV10": 1.04, "optB88-vdW": 0.82, "RPBE": 2.74, "range": "1.94 eV, 144% of their mean size (0.24 eV without RPBE)", "signs": "agree"}, "clean": {"rev-vdW-DF2": -0.93, "r²SCAN+rVV10": -0.85, "optB88-vdW": -0.92, "RPBE": 0.46}}, "rise_of_the_top_from_the_clean_face_eV": {"rev-vdW-DF2": 1.74, "r²SCAN+rVV10": 1.89, "optB88-vdW": 1.74, "RPBE": 2.28, "range": "0.54 eV, 28% of their mean size (0.15 eV without RPBE)", "signs": "agree"}, "rates": {"about": "By transition-state theory, at kT/h over the highest in free energy of the top and the two sides, with no tunnelling, diffusion or count of equivalent paths. Where two fragments meet, a constant is per site, and is to be multiplied by both coverages. The adsorbate's atoms vibrate harmonically on a rigid slab, with imaginary modes and those under 50 cm⁻¹ raised to that, which understates the entropy of what is loosely bound. They leave out the layer's own vibrations and the entropy of its arrangements. The products apart have no energy here, so no rise to them is counted.", "°C": [200, 300, 400], "forward": {"rev-vdW-DF2_zero_point_change_to_the_top_eV": -0.19, "rev-vdW-DF2_prefactor_over_the_top_at_300_°C_per_s": "6.2e+12", "log10_rate_constant_per_s": {"rev-vdW-DF2": [0.5, 2.7, 4.3], "r²SCAN+rVV10": [-0.4, 2.0, 3.7], "optB88-vdW": [0.0, 2.3, 3.9], "RPBE": [-0.9, 1.5, 3.3], "range": [1.4, 1.2, 1.0], "range_without_RPBE": [0.9, 0.7, 0.6]}}, "from_the_gas": {"about": "Of an ideal gas that is trapped at every collision, and then either leaves or takes this step, on 15 sites a nm². It assumes a free way to where the path begins, which may be a ready hole in the layer, so the real chance may be orders of magnitude lower.", "collisions_per_site_and_s_at_10_Pa": [5900.0, 5300.0, 4900.0], "log10_chance_per_collision_if_the_way_in_is_free": {"rev-vdW-DF2": [-13.8, -12.4, -11.3], "r²SCAN+rVV10": [-16.3, -14.5, -13.1], "optB88-vdW": [-14.0, -12.6, -11.5], "RPBE": [-34.5, -29.4, -25.9], "range": [20.7, 17.0, 14.6], "range_without_RPBE": [2.5, 2.1, 1.8]}}}, "in_rev-vdW-DF2": {"apart": {"NiCp2*": "C to 1 Si (×2)"}, "along_the_path": {"before": {"eV_against_the_top_on_the_structures_mesh": -0.19, "parting_C16–H17_Å": 1.17, "bonded": "C to 1 Si (×2)"}, "top": {"eV_against_the_top_on_the_structures_mesh": 0.0, "parting_C16–H17_Å": 1.5, "bonded": "C to 1 Si (×2); H to 1 Ni"}, "after": {"eV_against_the_top_on_the_structures_mesh": -0.41, "parting_C16–H17_Å": 2.31, "bonded": "C to 1 Si (×2); H to 1 Ni and 1 Si"}}, "at_the_top": {"bonds_to_the_slab_Å": {"C16–Si(s)": [1.89], "H17–Ni(s)": [1.75], "C18–Si(s)": [1.97]}, "own_bonds_Å": {"Ni1–C2": 2.16, "Ni1–C4": 2.1, "C2–C4": 1.43, "Ni1–C6": 2.09, "C4–C6": 1.44, "Ni1–C8": 2.08, "C6–C8": 1.42, "Ni1–C10": 2.12, "C2–C10": 1.42, "C8–C10": 1.44, "Ni1–C12": 1.91, "Ni1–C14": 2.04, "C12–C14": 1.44, "C14–C16": 1.46, "C16–C18": 1.51, "Ni1–C20": 2.06, "C12–C20": 1.43, "C18–C20": 1.5}, "bader_charge_e": -1.28, "bader_charges_e": {"Ni1": 0.57, "C2": -0.09, "C4": -0.12, "C6": -0.12, "C8": -0.12, "C10": -0.11, "C12": -0.11, "C14": -0.1, "C16": -0.72, "C18": -0.53, "C20": -0.11}, "work_function_eV": {"the_layer_alone": 4.12, "with_it": 3.9}, "wavenumbers_cm-1": "865i 41 45 64 85 111 129 176 258 270 273 305 318 357 413 485 572 581 612 629 755 760 771 776 798 808 815 822 833 861 866 870 899 917 943 985 985 1004 1017 1039 1041 1047 1072 1108 1130 1176 1245 1272 1321 1330 1335 1367 1397 1421 3074 3085 3090 3112 3119 3131 3140 3146 3155", "to_the_nearest_spectators_Å": ["H19–C(l) 2.15", "H15–H(l) 2.27", "C18–H(l) 2.58"], "structure_Å": "Ni1 0.00 0.00 3.83; C2 -0.50 -0.77 5.79; H3 -1.40 -0.53 6.36; C4 -0.37 -1.81 4.83; H5 -1.15 -2.52 4.55; C6 0.97 -1.79 4.31; H7 1.38 -2.48 3.57; C8 1.64 -0.70 4.91; H9 2.67 -0.39 4.73; C10 0.73 -0.06 5.82; H11 0.95 0.82 6.43; C12 -0.98 1.42 3.01; H13 -1.68 1.97 3.63; C14 -1.25 0.23 2.24; H15 -2.23 -0.26 2.21; C16 -0.29 0.13 1.15; H17 -0.97 1.08 0.21; C18 0.87 1.04 1.52; H19 1.80 0.49 1.67; C20 0.39 1.72 2.77; H21 0.93 2.54 3.25; Si(s) 0.08 -1.10 -0.24; Ni(s) -1.34 2.55 -0.68; Si(s) 1.04 1.85 -0.27; C(l) 3.78 -0.31 1.92; H(l) -3.23 -2.30 2.15; H(l) 2.84 2.57 2.20"}}, "notes": ["In RPBE the reactant lies above the free molecule at this structure, so barriers and rates from that state mean little there."], "run_times": ["a search for a fragment's layers with the learned potential PET-MAD (200 atoms): 7,613 s on 16 vCPUs (AMD EPYC).", "anneals by molecular dynamics, and relaxations with a learned potential, and not DFT (152 atoms): 76 s on one shared H100.", "relaxations with a learned potential, and not DFT (152 atoms): 1 s on one shared H100.", "rev-vdW-DF2 relaxation of a slab in our DFT code, 5 runs (152 atoms): 184 to 426 s each on 16 vCPUs (AMD EPYC, Intel Xeon).", "rev-vdW-DF2 single point on a slab in our DFT code, with a search for lower electronic states, 4 runs (152 to 173 atoms): 126 to 1,508 s each on 16 vCPUs (AMD EPYC, Intel Xeon).", "a search for a fragment's poses with the learned potential PET-MAD (141 atoms): 1,757 s on 16 vCPUs (AMD EPYC).", "a search for a step's saddles with the learned potential PET-MAD, 2 runs (141 to 173 atoms): 2,102 to 2,416 s each on 16 vCPUs (AMD EPYC).", "a search for a fragment's poses among spectators with the learned potential PET-MAD (173 atoms): 702 s on 16 vCPUs (AMD EPYC).", "rev-vdW-DF2 search for a saddle and its ends in our DFT code, with the learned potential PET-MAD choosing the steps (173 atoms): 2,870 s on 16 vCPUs (Intel Xeon).", "r²SCAN+rVV10 single point on a slab in our DFT code, with a search for lower electronic states, 2 runs (152 to 173 atoms): 359 to 927 s each on 16 vCPUs (AMD EPYC, Intel Xeon).", "optB88-vdW single point on a slab in our DFT code, with a search for lower electronic states, 2 runs (152 to 173 atoms): 91 to 162 s each on 16 vCPUs (AMD EPYC, Intel Xeon).", "RPBE single point on a slab in our DFT code, with a search for lower electronic states, 2 runs (152 to 173 atoms): 58 to 263 s each on 16 vCPUs (AMD EPYC, Intel Xeon).", "rev-vdW-DF2 force constants of an adsorbate by finite differences in our DFT code, 4 runs (173 atoms): 835 to 3,173 s each on 16 vCPUs (AMD EPYC, Intel Xeon)."]}